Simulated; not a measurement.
{"formula": "VFeP", "space_group": "P2_1/m", "property": "Bader charges", "method": {"name": "r²SCAN, with Bader's analysis of the density", "program": "our DFT code", "known_error": "In our tests on over 100 crystals, our DFT code's and VASP's mean charges of an element differed by 0.01 e in the median, and by about 0.3 e at most, in perchlorates, where our DFT code's match a calculation with all the electrons."}, "notes": ["Sites are numbered by element in the order of the structure's list, and are given only where an element's atoms differ by 0.05 e or more.", "A Bader charge is not an oxidation state: in a salt it's usually smaller, and in an alloy it also counts how the atoms share the space.", "Our own script averages the atoms' charges, and gives any maximum of the density on a bond between two like atoms of a non-metal or metalloid to those atoms.", "Electrons between the atoms, as in an electride, count as an atom's unless the density has a maximum there.", "The remaining notes are on the crystal's structure and ground state.", "r²SCAN puts the magnetic metals Cr, Fe and Co too low in energy beside many of their compounds, so one that has been made can seem unstable, most of all where that element is among its competing phases.", "r²SCAN can give a metal moments that are too large, or that the real one lacks, and can choose the wrong order."], "caution": "The crystal's structure or ground state is in some doubt; see the notes after the results.", "structure": {"cell": {"a": 5.857, "b": 3.481, "c": 10.12, "beta": 91.19}, "sites": [["V", "2e", 0.0274, 0.25, 0.2088], ["V", "2e", 0.5309, 0.25, 0.117], ["V", "2e", 0.6507, 0.25, 0.4159], ["Fe", "2e", 0.0059, 0.25, 0.5897], ["Fe", "2e", 0.1438, 0.25, 0.9603], ["Fe", "2e", 0.6354, 0.25, 0.707], ["P", "2e", 0.2289, 0.25, 0.4177], ["P", "2e", 0.2606, 0.25, 0.7526], ["P", "2e", 0.768, 0.25, 0.9207]], "relaxed_in": "r²SCAN", "starting_structure": "a calculated one from the Alexandria database"}, "values": {"mean_charges_e": {"V": 1.18, "Fe": 0.03, "P": -1.21}, "charges_of_unlike_sites_e": {"V1": 1.21, "V2": 1.16, "V3": 1.17, "Fe1": 0.04, "Fe2": -0.02, "Fe3": 0.09, "P1": -1.16, "P2": -1.3, "P3": -1.17}, "mean_basin_volumes_Å3": {"V": 9.4, "Fe": 10.3, "P": 14.7}}, "ground_state": {"method": "r²SCAN", "program": "our DFT code", "energy_above_hull_meV_per_atom": 22, "magnetic_order": "antiferromagnetic"}, "notes_on_the_results": {"notes": ["The remaining notes are on the crystal's structure and ground state.", "The crystal lies 22 meV per atom above another structure of this formula, one from the Materials Project in space group Pnma."]}, "run_times": {"this_property": ["Our DFT code, r²SCAN single point with Bader charges (18 atoms, 440 k-points, spin-polarised): 4.1 min on 16 vCPUs (Intel Xeon)."]}}